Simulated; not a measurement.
{"reaction": "WCl(OiPr)5 → WCl(OiPr)4 + OiPr", "what": "Loss of OiPr from chloropentaisopropoxotungsten as a radical, in the gas", "ligands": {"OiPr": "isopropoxo"}, "about": "Each species is calculated as one uncharged molecule in vacuum, in its lowest form found, whatever its form in a real solid, liquid or vapour. Molecules are chosen to fill series, and some have never been made.", "series": ["Loss of X from WClX5 as a radical, in the gas", "Loss of OiPr from W(OiPr)ₙCl₆₋ₙ as a radical, in the gas"], "method": {"program": "The DFT code, in Gaussian basis sets, with all electrons and scalar relativity (X2C).", "structures": "Shapes, conformers and spins were searched with the learned potential OrbMol-v2. The lowest few of each spin were then relaxed in PBE0-D3(BJ), which also gave the harmonic vibrations. That used x2c-TZVPPall on C and H, and the energies' basis on other atoms.", "energies": "Single points on those structures, each with a search for lower electronic states, in x2c-TZVPPall (quadruple zeta from K on) with added diffuse functions, and with no counterpoise correction. Open shells are unrestricted, and so is a singlet where that lowers it. Each species has the spin that is lowest in ωB97M-V, which is the main method. ωB97M(2) is a double hybrid. Its second-order term can fail badly for a partly filled d shell, above all in the first row.", "thermal_terms": "An ideal gas at 1 bar, of rigid rotors with PBE0-D3(BJ)'s unscaled harmonic vibrations. The entropy of modes under about 100 cm⁻¹ is damped by Grimme's formula. Only one conformer counts, so entropies and free energies of floppy molecules are rough. All the methods share these terms, and the spin–orbit shift.", "charges_and_bond_orders": "Intrinsic charges and spin populations come from the DFT code's own form of intrinsic atomic orbitals, and bond orders are Wiberg–Mayer indices in similar orbitals.", "spin_orbit_coupling": "Its shift is that of self-consistent two-component PBE0, in a triple-zeta basis with spin–orbit core potentials on heavy atoms. A light degenerate radical has its first-order lowering instead, and a free F, Cl or Br atom has its hydride's shift plus that lowering (an atom's from the DFT code's built-in PBE atom)."}, "check_against_measurements": "This reaction counts as unchecked, as the check had too few cases like it. On 30 measured transition metals' bond enthalpies (nearly all to F, Cl or methyl, and none of them to Zr or Hf), ωB97M-V is off by a mean of 18 kJ/mol (4.8%), and passes the marks that were set beforehand.", "check_of_the_search": "Of 139 random reactions that were searched again, with 2.5 times the effort and other random starts, 0 of 263 species and 2 of 32 saddles came out over 4 kJ/mol lower. The largest fall in a barrier was 41 kJ/mol (13%). The reaction enthalpies moved by a mean of 0.1 kJ/mol (0.04%). That leaves out 1 whose repeat hadn't ended.", "products_less_reactants": {"enthalpy_at_298_K_kJ_per_mol": {"ωB97M-V": 307.8, "PBE0-D3(BJ)": 312.0, "r²SCAN-D4": 333.7, "ωB97M(2)": 333.0}, "agreement": "The 4 values agree on its sign. They span 26 kJ/mol, or 8% of ωB97M-V's.", "its_parts_kJ_per_mol": {"ωB97M-V electronic energy": 323.1, "spin–orbit shift": -3.4, "PBE0-D3(BJ) zero-point energy": -13.6, "heating to 298 K": 1.7}, "PBE0-D3(BJ)_entropy_at_298_K_J_per_mol_K": 217, "ωB97M-V_Gibbs_energy_at_1_bar_kJ_per_mol": {"298 K": 243, "500 K": 197, "700 K": 152}, "D3(BJ)_dispersion's_part_of_PBE0's_value_kJ_per_mol": 27.7}, "the_broken_bond_in_PBE0-D3(BJ)": {"ligand": "OiPr", "distances_Å": {"W–O": 1.89}, "bond_order": 0.89, "relaxed_force_constant_N_per_m": 328, "ligand's_intrinsic_charge_e": -0.31, "ligand's_Bader_charge_e": -0.52, "electronic_energy_to_part_the_unrelaxed_fragments_kJ_per_mol": 430, "their_relaxation_afterwards_kJ_per_mol": {"the rest": -98, "the ligand": -5}}, "repeat_with_ωB97M-V's_structures": {"reaction": {"enthalpy_at_298_K_kJ_per_mol": {"ωB97M-V": 311.0, "PBE0-D3(BJ)": 309.4, "r²SCAN-D4": 334.7, "ωB97M(2)": 336.8}, "change_from_the_first_kJ_per_mol": {"ωB97M-V electronic energy": 2.6, "zero-point energy": 0.6}}}, "ceilings_on_the_rate": {"method": "A rough ceiling, as no path was searched: the equilibrium constant, times the rate at which the two products would rejoin if every collision of hard spheres 5 Å across did so, and at most kT/h. A barrier to rejoining, a change of spin or the need to line up makes the real rate lower, perhaps by powers of ten. It's the forward rate alone, in the high-pressure limit, so a small molecule at a reactor's pressure can be far slower, and a surface far faster. The rates aren't checked against measurements, and an error of 10 kJ/mol changes one 8-fold at 300 °C. The methods share their entropies, whose error can be tenfold too, and isn't in the spread.", "200 °C": {"log10_of_the_rate_per_s": {"ωB97M-V": -12.7, "PBE0-D3(BJ)": -13.2, "r²SCAN-D4": -15.6, "ωB97M(2)": -15.5}, "spread_across_methods_in_powers_of_ten": 2.9, "in_ωB97M-V": {"set_by": "the products' parting", "ΔH_kJ_per_mol": 306, "log10_of_the_prefactor_of_exp(−ΔH/RT)_per_s": 21.1}}, "300 °C": {"log10_of_the_rate_per_s": {"ωB97M-V": -6.8, "PBE0-D3(BJ)": -7.2, "r²SCAN-D4": -9.2, "ωB97M(2)": -9.1}, "spread_across_methods_in_powers_of_ten": 2.4, "in_ωB97M-V": {"set_by": "the products' parting", "ΔH_kJ_per_mol": 305, "log10_of_the_prefactor_of_exp(−ΔH/RT)_per_s": 21.0}}, "400 °C": {"log10_of_the_rate_per_s": {"ωB97M-V": -2.6, "PBE0-D3(BJ)": -3.0, "r²SCAN-D4": -4.6, "ωB97M(2)": -4.6}, "spread_across_methods_in_powers_of_ten": 2.0, "in_ωB97M-V": {"set_by": "the products' parting", "ΔH_kJ_per_mol": 304, "log10_of_the_prefactor_of_exp(−ΔH/RT)_per_s": 21.0}}}, "species": [{"species": "WCl(OiPr)5", "name": "chloropentaisopropoxotungsten", "formula": "C15H35ClO5W", "spin": "singlet", "starts_relaxed": {"by the learned potential": 76, "by DFT, until clearly higher": 2}, "in_PBE0-D3(BJ)": {"bonds_to_the_centre": [{"ligand": "Cl", "count": 1, "distances_Å": {"W–Cl": 2.466}, "bond_order": 0.57, "relaxed_force_constant_N_per_m": 104, "ligand's_intrinsic_charge_e": -0.53}, {"ligand": "OiPr", "count": 2, "distances_Å": {"W–O": 1.885}, "bond_order": 0.9, "relaxed_force_constant_N_per_m": 322, "ligand's_intrinsic_charge_e": -0.3}, {"ligand": "OiPr", "count": 3, "distances_Å": {"W–O": 1.865}, "bond_order": 0.95, "relaxed_force_constant_N_per_m": 373, "ligand's_intrinsic_charge_e": -0.27}], "angles_degrees": {"Cl–W–O": [84, 85, 90, 173], "O–W–O": [85, 89, 91, 93, 94, 96, 97, 168, 172]}, "centre's_charge_e": {"intrinsic": 1.92, "Bader": 3.15}, "dipole_moment_D": 2.27, "highest_filled_level_eV": -7.39, "orbital_gap_eV": 5.6, "zero_point_energy_kJ_per_mol": 1297.3, "entropy_at_298_K_J_per_mol_K": 810, "strongest_harmonic_infrared_bands_[cm⁻¹,km/mol]": [[596, 271], [1018, 1117], [1147, 638], [1193, 303], [3133, 230]], "atoms_Å": "W 0.000 0.000 0.000; Cl -0.267 -1.609 1.849; C 1.920 -3.244 -1.880; C 0.710 -2.905 -1.034; C -0.565 -3.533 -1.562; O 0.555 -1.506 -0.988; H 2.817 -2.772 -1.478; H 2.078 -4.324 -1.900; H 1.777 -2.898 -2.906; H 0.869 -3.244 -0.003; H -0.463 -4.619 -1.603; H -1.403 -3.290 -0.910; H -0.782 -3.165 -2.567; C -3.683 -0.040 1.150; C -3.006 -0.941 0.140; C -3.871 -1.227 -1.070; O -1.810 -0.338 -0.298; H -3.930 0.922 0.697; H -4.604 -0.504 1.509; H -3.026 0.134 2.001; H -2.727 -1.880 0.633; H -4.146 -0.296 -1.569; H -3.341 -1.860 -1.783; H -4.786 -1.740 -0.767; C 1.450 1.833 -3.395; C 0.395 0.859 -2.922; C -0.934 1.025 -3.626; O 0.205 1.044 -1.527; H 2.379 1.690 -2.843; H 1.113 2.860 -3.247; H 1.651 1.684 -4.458; H 0.753 -0.171 -3.055; H -1.315 2.038 -3.483; H -0.819 0.845 -4.696; H -1.666 0.321 -3.230; C -0.818 1.773 3.480; C 0.087 2.069 2.304; C 0.188 3.547 1.988; O -0.405 1.404 1.157; H -0.420 2.237 4.384; H -0.888 0.697 3.641; H -1.819 2.170 3.299; H 1.089 1.668 2.497; H 0.599 4.085 2.844; H 0.837 3.711 1.128; H -0.799 3.955 1.762; C 3.999 -0.311 0.005; C 2.874 -0.632 0.968; C 3.255 -0.406 2.416; O 1.767 0.182 0.644; H 3.678 -0.471 -1.025; H 4.864 -0.947 0.204; H 4.303 0.732 0.115; H 2.571 -1.678 0.842; H 3.550 0.634 2.571; H 4.092 -1.048 2.695; H 2.409 -0.635 3.064"}}, {"species": "WCl(OiPr)4", "name": "chlorotetraisopropoxotungsten", "formula": "C12H28ClO4W", "spin": "doublet", "⟨S²⟩_in_ωB97M-V": 0.753, "starts_relaxed": {"by the learned potential": 48, "by DFT, until clearly higher": 2}, "in_PBE0-D3(BJ)": {"bonds_to_the_centre": [{"ligand": "Cl", "count": 1, "distances_Å": {"W–Cl": 2.393}, "bond_order": 0.65, "relaxed_force_constant_N_per_m": 161, "ligand's_intrinsic_charge_e": -0.5}, {"ligand": "OiPr", "count": 1, "distances_Å": {"W–O": 1.839}, "bond_order": 1.01, "relaxed_force_constant_N_per_m": 429, "ligand's_intrinsic_charge_e": -0.27}, {"ligand": "OiPr", "count": 2, "distances_Å": {"W–O": 1.868}, "bond_order": 0.96, "relaxed_force_constant_N_per_m": 372, "ligand's_intrinsic_charge_e": -0.32}, {"ligand": "OiPr", "count": 1, "distances_Å": {"W–O": 1.906}, "bond_order": 0.87, "relaxed_force_constant_N_per_m": 364, "ligand's_intrinsic_charge_e": -0.35}], "angles_degrees": {"Cl–W–O": [88, 89, 90, 177], "O–W–O": [89, 94, 113, 121, 126]}, "centre's_charge_e": {"intrinsic": 1.73, "Bader": 2.73}, "centre's_intrinsic_spin_population": 0.87, "dipole_moment_D": 2.76, "highest_filled_level_eV": -5.0, "orbital_gap_eV": 3.09, "zero_point_energy_kJ_per_mol": 1035.7, "entropy_at_298_K_J_per_mol_K": 727, "strongest_harmonic_infrared_bands_[cm⁻¹,km/mol]": [[990, 289], [998, 200], [1012, 418], [1132, 302], [3135, 216]], "atoms_Å": "W 0.000 0.000 0.000; Cl -0.577 -2.310 0.236; C -2.535 0.573 3.289; C -2.358 -0.166 1.983; C -3.565 -0.077 1.077; O -1.227 0.383 1.315; H -1.632 0.505 3.896; H -3.364 0.142 3.853; H -2.752 1.628 3.106; H -2.123 -1.219 2.171; H -3.387 -0.626 0.152; H -3.787 0.965 0.836; H -4.438 -0.510 1.568; C -1.516 -0.466 -3.867; C -0.708 -1.116 -2.766; C 0.559 -1.770 -3.268; O -0.361 -0.095 -1.830; H -0.920 0.288 -4.386; H -2.406 0.015 -3.460; H -1.833 -1.216 -4.594; H -1.315 -1.859 -2.244; H 1.200 -1.034 -3.758; H 1.107 -2.221 -2.440; H 0.320 -2.554 -3.989; C 3.467 0.171 -1.151; C 2.969 0.307 0.271; C 3.956 -0.212 1.292; O 1.763 -0.447 0.419; H 2.726 0.552 -1.855; H 3.663 -0.877 -1.386; H 4.392 0.736 -1.286; H 2.735 1.357 0.472; H 3.551 -0.117 2.300; H 4.888 0.354 1.239; H 4.177 -1.265 1.107; C 1.118 3.764 -1.451; C 0.003 2.806 -1.087; C -1.161 3.505 -0.412; O 0.532 1.816 -0.223; H 1.944 3.229 -1.922; H 1.496 4.261 -0.555; H 0.760 4.527 -2.145; H -0.356 2.306 -1.996; H -0.829 3.987 0.510; H -1.583 4.266 -1.071; H -1.948 2.793 -0.160"}}, {"species": "OiPr", "name": "isopropoxyl radical", "formula": "C3H7O", "smiles": "CC(C)[O]", "spin": "doublet", "⟨S²⟩_in_ωB97M-V": 0.754}], "run_times": ["search over shapes, conformers and spins, with the learned potential OrbMol-v2, 3 runs (11 to 57 atoms): 14 to 2,598 s each on 4 vCPUs (AMD EPYC, Intel Xeon).", "PBE0-D3(BJ) relaxations and vibrations, in the DFT code, 2 runs (46 to 57 atoms): 1,676 to 2,338 s each on 32 vCPUs (AMD EPYC).", "single points in four functionals, with PBE0's charges and bond orders, in the DFT code, 4 runs (46 to 57 atoms): 464 to 556 s each on 32 vCPUs (AMD EPYC, Intel Xeon).", "PBE0-D3(BJ) relaxations and vibrations, in the DFT code (11 atoms): 35 s on 4 vCPUs (AMD EPYC).", "single points in four functionals, with PBE0's charges and bond orders, in the DFT code, 2 runs (11 atoms): 49 to 114 s each on 4 vCPUs (AMD EPYC, Intel Xeon).", "PBE0 single points without and with spin–orbit coupling, in the DFT code (57 atoms): 46 s on 32 vCPUs (AMD EPYC).", "PBE0 single points without and with spin–orbit coupling, in the DFT code (46 atoms): 354 s on 16 vCPUs (AMD EPYC).", "PBE0 single points without and with spin–orbit coupling, in the DFT code (11 atoms): 33 s on 4 vCPUs (AMD EPYC).", "PBE0-D3(BJ) single points of the two unrelaxed fragments, in the DFT code (46 atoms): 53 s on 16 vCPUs (AMD EPYC).", "ωB97M-V relaxation and vibrations, in the DFT code, 2 runs (46 to 57 atoms): 2,258 to 2,714 s each on 32 vCPUs (Intel Xeon).", "ωB97M-V relaxation and vibrations, in the DFT code (11 atoms): 147 s on 8 vCPUs (AMD EPYC)."]}